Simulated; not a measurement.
{"formula": "Y3CoSi3", "space_group": "C2/m", "property": "magnetic ground state among collinear orders", "method": {"name": "r²SCAN", "program": "dft", "known_error": "On metals of V to Ni other than oxides and halides in our tests, it told rightly whether a magnet has a net moment or is an antiferromagnet in 82 of 96, made strong magnets' net moments 14% too large on average, and gave moments to 13 of 22 that have no magnetic order. Its competing phases and elements may have used any of our builds. Put on one zero, their energies agreed within 0.13 meV per atom in nine of ten, but about one magnetic run in fifty ended in another state."}, "notes": ["The moments are spins alone, and a site's is that within a sphere whose radius is about 0.4 of its atom's shortest bond.", "A label such as Y2 counts that element's sites, in the structure's order.", "r²SCAN puts the magnetic metals Cr, Fe and Co too low in energy beside many of their compounds, so one that has been made can seem unstable, most of all where that element is among its competing phases.", "Plain r²SCAN's moments in the antiferromagnetic metals that we tested were about right where the measured ones are large, but 1 to 2 μB too high where those are about 2 μB or less. Plain r²SCAN also gives moments, small or large, to many metals that have no magnetic order."], "caution": "Some of these results are doubtful; see the notes after them.", "values": {"magnetic_order": "antiferromagnetic", "kind_of_order_is_decided_in_this_method": true, "net_moment_μB_per_formula_unit": 0.0, "site_moments_μB": {"Y2": [0.12, -0.12], "Y3": [0.05, -0.05], "Co": [1.09, -1.09]}, "list_of_orders": [{"order": "the ground state's order (spins opposed in none of the Co–Co pairs at 3.12 Å, all at 4.95 Å and all at 10.50 Å)", "energy_meV_per_magnetic_atom": -24}, {"order": "spins opposed in none of the Co–Co pairs at 3.12 Å, all at 4.95 Å and none at 10.50 Å", "energy_meV_per_magnetic_atom": -13.3}, {"order": "spins opposed in none of the Co–Co pairs at 3.12 Å, none at 4.95 Å and all at 10.50 Å", "energy_meV_per_magnetic_atom": -10.7}, {"order": "parallel spins", "energy_meV_per_magnetic_atom": 0}, {"order": "spins opposed in all of the Co–Co pairs at 3.12 Å, none at 4.95 Å and all at 10.50 Å", "energy_meV_per_magnetic_atom": 40}]}, "structure": {"cell": {"a": 10.465, "b": 4.187, "c": 13.505, "beta": 110.97}, "sites": [["Y", "4i", 0.028, 0, 0.3814], ["Y", "4i", 0.1023, 0, 0.9206], ["Y", "4i", 0.2478, 0, 0.2273], ["Co", "4i", 0.2526, 0, 0.5872], ["Si", "4i", 0.3558, 0, 0.4556], ["Si", "4i", 0.3893, 0, 0.9235], ["Si", "4i", 0.4448, 0, 0.7587]], "relaxed_in": "r²SCAN", "starting_structure": "a calculated one from the Open Quantum Materials Database"}, "ground_state": {"method": "r²SCAN", "program": "dft", "energy_above_hull_meV_per_atom": 11}, "notes_on_the_results": {"notes": ["By their coarse meshes of k-points, the list's energies can be several meV off.", "Spins are parallel out to 4.19 Å, and opposed in all of the Co–Co pairs at 4.96 Å and in all at 5.64 Å. The spins form alternating (100) layers, 4.9 Å apart.", "This is the lowest state found from 13 collinear starts. The list's distances and energies, per Co, are from rougher runs with fewer k-points, on the structure relaxed from parallel spins. With the two compared states relaxed and with the full k-points, this state lies 27 meV per Co below parallel spins. The list leaves out further states, from +22 up."]}}